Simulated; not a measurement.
{"formula": "Mg5Rh4Cu", "space_group": "P4/mmm", "property": "relaxed structure and formation energy", "method": {"name": "r²SCAN", "program": "dft", "known_error": "On alloys and other crystals with few anions or none in our tests, it missed measured formation enthalpies by 0.05 eV per atom and volumes by 1.5% on average. Its competing phases and elements may have used any of our builds. Put on one zero, their energies agreed within 0.13 meV per atom in nine of ten, but about one magnetic run in fifty ended in another state."}, "notes": ["A learned potential took the relaxation's first steps, and DFT finished it. No distortion of lower symmetry was looked for, except any that an order of spins or orbitals brings, so the crystal may be unstable against one.", "The hull is built from a list of measured and predicted phases of these elements, in the same method. Most of those were relaxed by a learned potential and then loosely by DFT, which in a few left the potential's cell as it was.", "In our tests the cohesive energies of 22 transition metals missed by 0.4 eV per atom on average, and a compound carries its elements' errors in proportion.", "The states at the Fermi level are averaged over about 0.1 eV.", "A label such as Mg1 counts that element's sites, in the structure's order.", "The formation energy is relative to hcp Mg, fcc Rh and fcc Cu.", "Our list of phases has no other structure of this formula, so none was compared."], "structure": {"cell": {"a": 3.125, "c": 15.166}, "sites": [["Mg", "1a", 0, 0, 0], ["Mg", "2g", 0, 0, 0.2005], ["Mg", "2g", 0, 0, 0.397], ["Rh", "2h", 0.5, 0.5, 0.1005], ["Rh", "2h", 0.5, 0.5, 0.3038], ["Cu", "1d", 0.5, 0.5, 0.5]], "relaxed_in": "r²SCAN", "before_relaxation": {"source": "a calculated one from the Alexandria database", "space_group": "P4/mmm", "cell": {"a": 3.168, "c": 15.282}, "sites": [["Mg", "1a", 0, 0, 0], ["Mg", "2g", 0, 0, 0.2003], ["Mg", "2g", 0, 0, 0.3961], ["Rh", "2h", 0.5, 0.5, 0.1006], ["Rh", "2h", 0.5, 0.5, 0.3045], ["Cu", "1d", 0.5, 0.5, 0.5]]}}, "values": {"formation_energy_eV_per_atom": -0.409, "energy_above_hull_meV_per_atom": 24, "cohesive_energy_eV_per_atom": 3.83, "band_gap_eV": 0.0, "states_at_fermi_level_per_eV_per_atom": 0.39, "unenhanced_sommerfeld_coefficient_mJ_per_K2_per_mol_of_atoms": 0.91, "density_g_per_cm3": 6.69, "volume_Å3_per_atom": 14.81, "magnetic_order": "none", "dimensions_of_bonding": 3, "is_polar": false, "nearest_neighbours_Å": {"Mg–Rh": 2.62, "Mg–Cu": 2.71}, "neighbours": {"Mg1": "8 Rh at 2.68 Å and 6 Mg (2 at 3.04 and 4 at 3.13 Å)", "Mg2": "8 Rh (4 at 2.68 and 4 at 2.71 Å) and 6 Mg (1 at 2.98, 1 at 3.04 and 4 at 3.13 Å)", "Mg3": "4 Rh at 2.62 Å, 4 Cu at 2.71 Å and 6 Mg (1 at 2.98 and 5 at 3.13 Å)", "Rh1": "8 Mg at 2.68 Å and 6 Rh (1 at 3.05, 1 at 3.08 and 4 at 3.13 Å)", "Rh2": "8 Mg (4 at 2.62 and 4 at 2.71 Å), 1 Cu at 2.98 Å and 5 Rh (1 at 3.08 and 4 at 3.13 Å)", "Cu": "8 Mg at 2.71 Å, 2 Rh at 2.98 Å and 4 Cu at 3.13 Å"}, "lowest_mixture_of_other_formulas": [{"formula": "Mg6Rh5Cu", "space_group": "Immm", "share_of_atoms": 0.8, "formation_energy_eV_per_atom": -0.441, "structure_is_from": "Alexandria"}, {"formula": "Mg3Rh2Cu", "space_group": "Cmmm", "share_of_atoms": 0.2, "formation_energy_eV_per_atom": -0.401, "structure_is_from": "Alexandria"}], "energy_above_that_mixture_meV_per_atom": 24}, "notes_on_the_results": {"notes": ["No lower state came from starting with parallel or opposed spins."]}, "run_times": {"relaxation_and_ground_state": ["The learned potential PET-MAD, first guess at the structure, which DFT may not use (10 atoms): 17 s on 4 vCPUs (AMD EPYC).", "r²SCAN single point, 7 runs (10 atoms): from 7 s (64 k-points, spin-polarised) to 18 s (256 k-points, spin-polarised, light settings) on 4 vCPUs (AMD EPYC), summing to 84 s.", "r²SCAN single point, 4 runs (20 atoms, 128 k-points, spin-polarised, light settings): 10 to 17 s each on 16 vCPUs (AMD EPYC), summing to 50 s.", "r²SCAN relaxation, 2 runs (10 atoms): 9 s (288 k-points, 5 steps) and 9 s (576 k-points, 4 steps) on 16 vCPUs (AMD EPYC).", "r²SCAN single point with band energies (10 atoms, 324 k-points, bands at 162 k-points): 8 s on 16 vCPUs (AMD EPYC).", "Together these used 27 vCPU-minutes."]}}